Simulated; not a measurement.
{"formula": "BaGeF6", "space_group": "Fm-3m", "property": "elastic stiffness", "method": {"name": "r²SCAN, from the stresses under strains of about 1% with the atoms relaxed, at 0 K", "program": "dft", "known_error": "In our tests of r²SCAN on semiconductors and insulators without moments, the bulk modulus was typically 6% from the measured one (167 crystals), and the shear modulus 4%, mostly too high (57)."}, "notes": ["The constants are the independent ones, in Voigt's notation.", "The first three moduli are a polycrystal's, as Hill's means of Reuss's and Voigt's bounds, and they give the sound speeds and the Debye temperature. The hydrostatic bulk modulus is a single crystal's, in the limit of zero pressure. The minimum conductivity is Cahill's estimate of what vibrations alone would carry in the same solid fully disordered, at high temperature, and isn't the crystal's.", "An elastically stable crystal can still have unstable vibrations.", "The remaining notes are on the crystal's structure and ground state.", "The gap of a halide in r²SCAN is typically 25 to 35% too narrow, by our tests."], "caution": "Some of these results are doubtful; see the notes after them.", "values": {"bulk_modulus_GPa": 46.1, "shear_modulus_GPa": 15.7, "young_modulus_GPa": 42.4, "poisson_ratio": 0.35, "elastically_stable": true, "elastic_constants_GPa": {"C11": 117, "C12": 10.4, "C44": 4.6}, "density_g_per_cm3": 3.18, "hydrostatic_bulk_modulus_GPa": 46.1, "bulk_modulus_bounds_GPa": [46.1, 46.1], "shear_modulus_bounds_GPa": [7.3, 24.2], "universal_anisotropy_index": 12, "bulk_over_shear_modulus": 2.93, "young_moduli_along_x_y_z_GPa": [116, 116, 116], "linear_compressibilities_along_x_y_z_per_TPa": [7.24, 7.24, 7.24], "longitudinal_sound_speed_km_per_s": 4.59, "transverse_sound_speed_km_per_s": 2.22, "mean_sound_speed_km_per_s": 2.5, "debye_temperature_K": 269, "minimum_lattice_thermal_conductivity_W_per_m_K": 0.66}, "measured": ["Measured on BaGeF6 (R-3m): density 4.56 g/cm³."], "structure": {"cell": {"a": 8.776}, "sites": [["Ba", "4a", 0, 0, 0], ["Ge", "4b", 0.5, 0.5, 0.5], ["F", "24e", 0.2948, 0, 0]], "relaxed_in": "r²SCAN", "starting_structure": "a calculated one from the Alexandria database"}, "ground_state": {"method": "r²SCAN", "program": "dft", "energy_above_hull_meV_per_atom": 81, "magnetic_order": "none"}, "notes_on_the_results": {"notes": ["The crystal is so anisotropic that its polycrystal's shear modulus, and what follows from that, is only a rough guide.", "The remaining notes are on the crystal's structure and ground state.", "The crystal lies 81 meV per atom above another structure of this formula, a measured one (COD 1010206) in space group R-3m."]}, "run_times": {"this_property": ["r²SCAN relaxation in a fixed cell for the elastic constants, 2 runs (8 atoms, 5×5×5 k-mesh, 3 steps): 20 to 21 s each on 4 vCPUs (Intel Xeon)."]}}